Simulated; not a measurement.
{"formula": "Cr3H9S2O15", "space_group": "P1", "property": "orbital make-up of the electronic states", "method": {"name": "r²SCAN+U+rVV10 (U = 1 eV on Cr), with Löwdin's projections of the states", "program": "our DFT code", "known_error": "In our tests on eleven compounds of Cr to Ni, VASP's U, which acts on other orbitals than our DFT code's, gave the d states 1 to 9 points more of the valence edge, in one made the lowest empty state another band's, and moved the d states' centre up by up to 0.4 eV and the anion's p down by up to 0.6 in the five where those were compared, while another choice of orbitals often changes a share by 10 to 60% of itself."}, "notes": ["Our DFT code projects the states on free atoms' orbitals, made orthogonal by Löwdin's method, and our own script averages over energy, so counts and shares are approximate.", "A shell's centre is the mean energy of the middle 80% of its filled states, over all its element's atoms, and its marks are the means around their 10% and 90% points. Its count includes its share of the bonds, so a formally empty shell has one too.", "What a shell has below the lowest energy that is counted, as in the 2s bands of N, O and F, is left out, so its count can be short.", "Energies are from the valence-band top, and states are counted down to −12 eV. A shell may have gaps between its marks, so its centre is a mean and needn't be a level. Weight in a distant band can pull a mark far out, and the centre too.", "The U lowers the filled states of the shell that it acts on and raises the empty ones, so these figures depend on its size.", "The shares of the highest filled and the lowest empty state are means over any states that are degenerate with them. Those within 0.3 eV can differ, since a flatter band nearby can outweigh that state.", "The rest of the states lies in shells that aren't named, such as most elements' outer s, or in no orbital, as between the atoms. Most metals' empty p shells aren't projected on, so their neighbours' counts and shares take in part of that weight.", "The remaining notes are on the crystal's structure and ground state.", "In our tests on oxides, the gap in r²SCAN with a U missed measured ones by 0.5 eV on average, and was about as often too wide as too narrow.", "r²SCAN+U+rVV10 can choose the wrong magnetic order, or give one to a crystal that really has none."], "values": {"filled_shells": {"Cr 3d": {"electrons_per_atom": 4.0, "centre_eV": -2.2, "lower_mark_eV": -5.9, "upper_mark_eV": -0.2}, "H 1s": {"electrons_per_atom": 0.3, "centre_eV": -7.47, "lower_mark_eV": -9.3, "upper_mark_eV": -4.5}, "S 3p": {"electrons_per_atom": 1.2, "centre_eV": -7.46, "lower_mark_eV": -8.2, "upper_mark_eV": -4.5}, "O 2p": {"electrons_per_atom": 4.9, "centre_eV": -4.18, "lower_mark_eV": -8.1, "upper_mark_eV": -1.6}}, "shares_within_0.3_eV_of_the_valence_band_top_percent": {"Cr 3d": 54, "O 2p": 43, "H 1s": 1, "the rest": 3}, "shares_within_0.3_eV_of_the_conduction_band_bottom_percent": {"Cr 3d": 74, "O 2p": 14, "S 3p": 1, "the rest": 11}, "shares_of_the_highest_filled_state_percent": {"Cr 3d": 54, "O 2p": 42, "H 1s": 1, "the rest": 3}, "shares_of_the_lowest_empty_state_percent": {"Cr 3d": 74, "O 2p": 11, "S 3p": 3, "the rest": 12}}, "structure": {"cell": {"a": 6.951, "b": 6.97, "c": 6.973, "alpha": 62.8, "beta": 62.34, "gamma": 62.79}, "sites": [["Cr", "1a", 0, 0, 0], ["Cr", "1a", 0.0006, 0.5027, 0.4945], ["Cr", "1a", 0.4969, 0.0075, 0.4958], ["H", "1a", 0.1453, 0.9274, 0.461], ["H", "1a", 0.2846, 0.692, 0.1857], ["H", "1a", 0.3068, 0.7173, 0.8047], ["H", "1a", 0.3065, 0.3071, 0.214], ["H", "1a", 0.6869, 0.6995, 0.7833], ["H", "1a", 0.7055, 0.28, 0.2026], ["H", "1a", 0.7143, 0.3037, 0.8091], ["H", "1a", 0.8895, 0.9018, 0.5645], ["H", "1a", 0.9377, 0.098, 0.6067], ["S", "1a", 0.306, 0.314, 0.8031], ["S", "1a", 0.6848, 0.6957, 0.1933], ["O", "1a", 0.1185, 0.7377, 0.2338], ["O", "1a", 0.1634, 0.1743, 0.9976], ["O", "1a", 0.1657, 0.5077, 0.6622], ["O", "1a", 0.2604, 0.2664, 0.3789], ["O", "1a", 0.2689, 0.8807, 0.766], ["O", "1a", 0.3934, 0.4024, 0.8901], ["O", "1a", 0.503, 0.1749, 0.6602], ["O", "1a", 0.486, 0.8372, 0.3352], ["O", "1a", 0.5995, 0.6065, 0.1055], ["O", "1a", 0.7249, 0.1258, 0.2222], ["O", "1a", 0.7463, 0.7522, 0.617], ["O", "1a", 0.8225, 0.5047, 0.3365], ["O", "1a", 0.8274, 0.8355, -0.0011], ["O", "1a", 0.8812, 0.2523, 0.7489], ["O", "1a", 0.9819, 0.0088, 0.5025]], "relaxed_in": "r²SCAN+U+rVV10 (U = 1 eV on Cr)", "starting_structure": "a guess, made by putting other elements into another crystal's structure, and relaxing or resizing it with learned potentials"}, "ground_state": {"method": "r²SCAN+U+rVV10", "program": "our DFT code", "energy_above_hull_meV_per_atom": 0, "magnetic_order": "antiferromagnetic"}, "run_times": {"this_property": ["Our DFT code, r²SCAN+U+rVV10 single point with density of states (58 atoms, 60 k-points, 450-point k-mesh for the density of states, spin-polarised): 29 min on 16 vCPUs (Intel Xeon)."]}}